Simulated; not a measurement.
{"formula": "Ba2Ir2Si2B", "space_group": "C2/m", "property": "orbital make-up of the electronic states", "method": {"name": "r²SCAN, with Löwdin's projections of the states", "program": "our DFT code", "known_error": "In our tests on 61 crystals, our DFT code and VASP agreed within 0.05 eV on a centre and 1 point on a share nine times in ten, but another choice of orbitals often changes a share by 10 to 60% of itself, and typically moves a centre by 0.1 eV, or by 0.3 for an early metal's d and 0.7 for a metal's p."}, "notes": ["Our DFT code projects the states on free atoms' orbitals, made orthogonal by Löwdin's method, and our own script averages over energy, so counts and shares are approximate.", "A shell's centre is the mean energy of the middle 80% of its filled states, over all its element's atoms, and its marks are the means around their 10% and 90% points. Its count includes its share of the bonds, so a formally empty shell has one too.", "Energies are from the Fermi level, and states are counted down to −12 eV, or −17 for Ba 5p, Si 3p and B 2p. A shell may have gaps between its marks, so its centre is a mean and needn't be a level. Weight in a distant band can pull a mark far out, and the centre too.", "Densities of states are of both spins, and are converged to about 5%, except beside narrow peaks and in dips. Those at the Fermi level are averaged over about 0.1 eV, so beside a steep edge they take in its tail.", "The rest of the states lies in shells that aren't named, such as most elements' outer s, or in no orbital, as between the atoms. Most metals' empty p shells aren't projected on, so their neighbours' counts and shares take in part of that weight.", "The empty d shell of Ba is projected on for the shares, and not for the counts.", "The d shell of Ba is wide enough to take in part of the neighbours' states, so its weight at the Fermi level can be too high.", "These states are calculated without spin–orbit coupling, which would split Ba 5p and Ir 5d."], "values": {"filled_shells": {"Ba 5p": {"electrons_per_atom": 6.0, "centre_eV": -13.75, "lower_mark_eV": -14.1, "upper_mark_eV": -12.9}, "Ir 5d": {"electrons_per_atom": 8.1, "centre_eV": -3.69, "lower_mark_eV": -6.1, "upper_mark_eV": -1.7}, "Si 3p": {"electrons_per_atom": 3.2, "centre_eV": -3.09, "lower_mark_eV": -6.1, "upper_mark_eV": -0.8}, "B 2p": {"electrons_per_atom": 2.5, "centre_eV": -3.45, "lower_mark_eV": -6.7, "upper_mark_eV": -1.0}}, "states_at_the_fermi_level_per_eV_per_atom": 0.33, "mean_states_per_eV_per_atom_in_ranges_from_the_fermi_level": {"−1.5 to 0 eV": 0.39, "−0.3 to 0 eV": 0.28, "0 to 0.3 eV": 0.44, "0 to 1.5 eV": 0.43}, "shares_at_the_fermi_level_percent": {"Ba 5d": 32, "Si 3p": 25, "Ir 5d": 24, "B 2p": 8, "the rest": 11}, "states_at_the_fermi_level_per_eV_per_atom_of_its_element": {"Ba 5d": 0.37, "Ir 5d": 0.28, "Si 3p": 0.3, "B 2p": 0.18}}, "structure": {"cell": {"a": 11.763, "b": 4.232, "c": 7.838, "beta": 125.04}, "sites": [["Ba", "4i", 0.4385, 0, 0.6731], ["Ir", "4i", 0.1878, 0, 0.0675], ["Si", "4i", 0.2092, 0, 0.7829], ["B", "2a", 0, 0, 0]], "relaxed_in": "r²SCAN", "starting_structure": "a calculated one from the Alexandria database"}, "ground_state": {"method": "r²SCAN", "program": "our DFT code", "energy_above_hull_meV_per_atom": 37, "magnetic_order": "none"}, "notes_on_the_results": {"notes": ["Within 1.5 eV of the Fermi level the density of states, per eV and atom and averaged over about 0.1 eV, is highest (0.65) at −1.10 eV. Within 1.5 eV of the Fermi level it is lowest (0.25) at −0.40 eV."]}, "run_times": {"this_property": ["Our DFT code, r²SCAN single point with density of states, 2 runs (7 atoms, 10×10×10 k-mesh, 18×18×18 k-mesh for the density of states): 46 to 48 s each on 16 vCPUs (AMD EPYC).", "Of these, the runs added for the analysis of the shells (methods run: r²SCAN) used 13 vCPU-minutes.", "Of these, the runs added for the analysis of the Fermi level (methods run: r²SCAN) used 12 vCPU-minutes.", "A calculation may also rest on runs that weren't added for it."]}}